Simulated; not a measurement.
{"formula": "PbZnF6", "space_group": "R-3", "property": "lattice thermal conductivity", "of": {"temperature_K": 300}, "method": {"name": "the phonons' Boltzmann equation with three-phonon, four-phonon and isotope scattering, and wave-like tunnelling between branches, on forces from r²SCAN", "program": "The DFT code, phono3py 4.13 and FourPhonon 1.3, with our own scripts for the force constants", "known_error": "In our test of r²SCAN near 300 K on 7 crystals with such strongly damped phonons, it was typically a factor of 1.4 from the measured value, and mostly too low."}, "notes": ["The conductivity is a mean over directions, for the perfect lattice as it is at 0 K, whether or not that survives to this temperature.", "The force constants were fitted to the forces in 170 randomly displaced supercells, with Born charges found by perturbation theory with r²SCAN.", "The strongest bonds set the cubic forces' share, which says little of a loosely held atom.", "The carriers' medians are weighted by the heat that each mode carries, and that of the free path needn't be the product of the other two. These medians follow whichever modes still carry the heat, so more scattering can raise them.", "Branches are counted from the lowest at each wavevector.", "The phonons' mesh has 1,089 wavevectors, and a listed mode's share of the heat is that of all its equivalent wavevectors together. The modes nearest Γ also stand for the longer waves that the mesh misses, so their shares, and those of the lowest frequencies, depend on the mesh.", "Tunnelling between branches is in the conductivity, and is left out of the shares of the heat and of the medians.", "Wavevectors q are in the reciprocal axes of the conventional cell.", "The vibrations are calculated without spin–orbit coupling, which can shift them with such heavy atoms.", "The remaining notes are on the crystal's structure and ground state.", "The gap of a halide in r²SCAN is typically 25 to 35% too narrow, by our tests."], "caution": "Some of these results are doubtful; see the notes after them.", "structure": {"cell": {"a": 5.173, "c": 14.321}, "sites": [["Pb", "3a", 0, 0, 0], ["Zn", "3b", 0, 0, 0.5], ["F", "18f", 0.0073, 0.3621, 0.2488]], "relaxed_in": "r²SCAN", "starting_structure": "a measured one from the Crystallography Open Database"}, "values": {"conductivity_W_per_m_K": 4.2, "conductivity_by_axis_W_per_m_K": {"a": 3.7, "b": 3.7, "c": 5.3}, "isotopically_pure_conductivity_W_per_m_K": 4.2, "conductivity_in_100_nm_grains_W_per_m_K": 3.3, "conductivity_by_axis_within_one_100_nm_grain_W_per_m_K": {"a": 3.0, "b": 3.0, "c": 4.0}, "frequency_below_which_heat_is_carried_in_100_nm_grains_cm-1": {"50%": 52, "90%": 139}, "percent_of_heat_by_the_lowest_three_branches_in_100_nm_grains": 85, "lattice_thermal_diffusivity_mm2_per_s": 1.6, "isochoric_heat_capacity_MJ_per_m3_K": 2.59, "heat_carriers": {"median_free_path_nm": 16, "median_speed_km_per_s": 2.5, "median_lifetime_ps": 7.0, "percent_of_heat_capacity_that_carries_half_the_heat": 2.1}, "frequency_below_which_heat_is_carried_cm-1": {"50%": 46, "90%": 110}, "percent_of_heat_by_frequency_cm-1": {"0 to 25": 20, "25 to 50": 37, "50 to 75": 26, "75 to 100": 6, "100 to 125": 2, "125 to 150": 2, "150 to 175": 1, "175 to 200": 1, "200 to 225": 1, "over 225": 4}, "percent_of_heat_by_branch": {"1": 31, "2": 35, "3": 23, "4": 1, "5": 1, "6": 1, "7 to 24": 9}, "modes_that_carry_the_most_heat": [{"branch": 2, "at": "q = (1/11, 0, 0)", "equivalent_wavevectors": 6, "frequency_cm-1": 15, "speed_km_per_s": 3.3, "lifetime_ps": 58, "percent_of_heat": 5.5}, {"branch": 1, "at": "q = (1/11, 0, 0)", "equivalent_wavevectors": 6, "frequency_cm-1": 13, "speed_km_per_s": 3.0, "lifetime_ps": 39, "percent_of_heat": 3.1}, {"branch": 3, "at": "q = (1/11, 0, 0)", "equivalent_wavevectors": 6, "frequency_cm-1": 22, "speed_km_per_s": 3.8, "lifetime_ps": 20, "percent_of_heat": 2.6}, {"branch": 2, "at": "q = (0, 1/11, 1/3)", "equivalent_wavevectors": 6, "frequency_cm-1": 19, "speed_km_per_s": 2.5, "lifetime_ps": 41, "percent_of_heat": 2.3}, {"branch": 3, "at": "q = (0, 0, 1/3)", "equivalent_wavevectors": 2, "frequency_cm-1": 28, "speed_km_per_s": 3.5, "lifetime_ps": 34, "percent_of_heat": 1.6}, {"branch": 2, "at": "q = (2/11, 0, 0)", "equivalent_wavevectors": 6, "frequency_cm-1": 29, "speed_km_per_s": 3.2, "lifetime_ps": 19, "percent_of_heat": 1.3}, {"branch": 2, "at": "q = (2/11, −1/11, 1/3)", "equivalent_wavevectors": 6, "frequency_cm-1": 29, "speed_km_per_s": 3.1, "lifetime_ps": 19, "percent_of_heat": 1.3}, {"branch": 3, "at": "q = (1/11, 0, 1/3)", "equivalent_wavevectors": 6, "frequency_cm-1": 35, "speed_km_per_s": 3.4, "lifetime_ps": 13, "percent_of_heat": 1.3}], "heat_capacity_weighted_anharmonic_linewidth_percent_of_frequency": 4.7, "cubic_forces_at_classical_thermal_displacements_percent_of_harmonic": 21, "four_phonon_percent_of_heat_carrying_phonons_scattering": 12, "tunnelling_percent_of_conductivity": 8}, "ground_state": {"method": "r²SCAN", "program": "dft", "energy_above_hull_meV_per_atom": 0, "magnetic_order": "none"}, "notes_on_the_results": {"notes": ["The conductivity would be 13% higher without four-phonon scattering, and 1% lower in the relaxation-time approximation.", "Our own correction for the longest sound waves, which phono3py's mesh samples poorly, gives 9% of the conductivity.", "The grains' walls are taken to scatter every phonon. The conductivity in grains includes 0.33 W/(m K) of tunnelling, which was calculated again with the walls' scattering added to the modes' widths. The values by axis within one grain include tunnelling.", "Tunnelling isn't calculated again for the mean values without four-phonon scattering and with one isotope of each element, but is held at 0.33 W/(m K).", "By the fitted force constants, the lowest optical mode at Γ is 118 cm⁻¹, with 90% of its kinetic energy on F; and the lowest mode of the waves that double the cell, at q = (0, 1/2, 1), is 42 cm⁻¹, with 61% of its kinetic energy on Pb, 20% on Zn and 19% on F. A mode can be low because its atoms are heavy, so these shares needn't show which atom is held most loosely.", "At 300 K its phonons are strongly damped. Heat then also shifts their frequencies, which is left out, and can change the value by a third or more.", "A separate calculation of its harmonic spectrum, by frozen waves, found no imaginary mode at its own wavevectors."]}, "run_times": {"this_property": ["Drawing of randomly displaced supercells: 2 s on 4 vCPUs (AMD EPYC).", "r²SCAN single point, 174 runs: from 7 s (24 atoms, 12 k-points) to 29 s (40 atoms, 12 k-points) on 4 vCPUs (AMD EPYC), summing to 43 min.", "r²SCAN DFPT permittivity and Born charges with their ground state (8 atoms, 162 k-points, further k-points of its own for the field's response): 11 s on 16 vCPUs (AMD EPYC).", "phono3py and FourPhonon, phonon Boltzmann transport with three-phonon scattering and randomly sampled four-phonon processes, after a fit of force constants to given forces (8 atoms, 1,089 three-phonon q-points): 4.4 min on 16 vCPUs (AMD EPYC).", "Together these used 4.1 vCPU-hours."]}}